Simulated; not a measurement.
{"subject": "A step of wet etching: the Si–O bond of Si(OH)₃–OSiH₃, attacked in water by water, helped by H₃PO₄, with 3 further water molecules", "context": "The cluster is a free molecule that stands for one site of SiO₂, with no lattice to hold it. The etchant is met in hot phosphoric acid. Clusters and etchants are crossed systematically, so this needn't be a workable etch, and one step's rate isn't a film's etch rate.", "cluster_smiles": "O[Si:1](O)(O)[O:2][SiH3]", "etchant_smiles": "[OH2:3].OP(O)(O)=O", "numbered_atoms": "1 is the centre, 2 leaves it, and 3 or an atom like it attacks. Protons on N, O, S and halogens are free to move, so the names are of the starting forms.", "total_charge": 0, "method": {"search": "A learned potential (OrbMol-v2), with a correction for the solvent that we fitted to DFT, searched at random for the complexes, intermediates and saddles, with protons passing directly or by way of the other molecules. It kept only paths on which the named etchant breaks the named bond, though a water may bind the centre too, and which leave the cluster's other bonds whole. So an attack by another of the molecules, on another bond or on a capping group may be faster. Most of that search ran on a quicker network that we taught to copy the potential, which then refined the lowest. All structures are closed shells, so no path by way of radicals, or of the solid's own electrons and holes, was searched.", "structures_and_vibrations": "B3LYP-D4 in PySCF, in a C-PCM continuum of water with SMD's radii (but at least 2 Å for metals), then converged the lowest candidates, followed each saddle downhill to both its ends by relaxations in short steps, and gave the vibrations, by differences of its forces. Its basis is def2-SVP on H to F, and def2-TZVP on heavier atoms without the main groups' f functions, with diffuse functions on N, chalcogens and halogens. Every structure, vibration and energy here is from DFT or beyond. ", "energies": "Final energies are single points by PySCF, in the def2-TZVPD basis with density fitting, in SMD's continuum of water at 25 °C, with SMD18's radii for Br and I and at least 2 Å for each metal. Elements past Kr have def2's scalar-relativistic core potentials, and there is no other relativity, no spin–orbit coupling and no counterpoise correction. The second continuum is C-PCM, with 1.2 times the van der Waals radii (1.32 Å for H, and at least 2.4 Å for metals) and no surface tensions. The values in a vacuum are on the same structures. There most ions with two or more negative charges don't bind their last electrons, which only the basis holds in. CCSD(T) is a composite estimate of its basis limit in a vacuum, with ωB97M-V's solvation energy added: Hartree–Fock in quadruple zeta, MP2's correlation extrapolated from triple and quadruple zeta (both by PySCF), and Psi4's DLPNO-CCSD(T) less its local MP2 in triple zeta, with its normal cut-offs, but for a tight one on pairs and looser ones on triples. The bases are jun-cc-pV(n+d)Z for H, B to F and Al to Cl, cc-pwCVnZ for the d block, and aug-cc-pwCVnZ less its highest diffuse shell for the heavier p block, with core potentials from Cu on. The d block's outer cores and the heavier p block's d shells are correlated, and other cores are frozen. On 14 small reactions of ours, the local approximation was 0.014 eV (0.6% of their mean size) from canonical CCSD(T) on average, and at most 0.04 eV (3%), and bound every complex a little too weakly.", "charges_and_bond_orders": "Charges, Wiberg's bond orders (both in intrinsic atomic orbitals) and frontier levels are ωB97M-V's in SMD. Atoms are numbered by their lines in that point's own structure, and angles are in degrees.", "free_energies": "A free energy adds to each method's energy the zero-point and thermal terms of a rigid rotor and harmonic oscillator, with Grimme's free-rotor entropy for soft modes, at 1 mol/L. Each state is the lowest arrangement that was found for it, with no symmetry number or entropy of conformers, so values are for one bond. Changes of conformer and of hydrogen bonds, the moves of protons away from an intermediate's centre or within the reactants' and products' complexes, and a metal's uptake of water are all taken to be fast.", "barriers_and_rates": "The barrier is the largest rise in free energy along the path, from the separate reactants, their complex, or any intermediate that is reached before that rise's top. B3LYP-D4, with estimated thermal terms, judges which minima off the path are so reached. But where such a minimum seemed deep enough to raise the barrier, and its way in lay within about 30 kJ/mol of that top, ωB97M-V at 25 °C settles it for all methods. Every method's barrier is along the path that is lowest by ωB97M-V, which needn't be its own lowest. Rates are Eyring's, with no tunnelling or recrossing. The continuum is that of pure water at 25 °C at every temperature, which is a rough stand-in for a hot or concentrated bath, and its own entropy is counted in the energy. Bringing molecules together costs a gas's entropy here, so a barrier from the separate reactants probably grows too fast with temperature, by roughly 15 kJ/mol in 100 K, and these rates give no reliable activation energy."}, "known_errors": "These calculations missed their check against measurements, in every method. On 31 measured rates of molecules in water, ωB97M-V's barriers are 13 kJ/mol (17%) off on average, which is over a hundredfold in rate. It orders 49 of 53 clearly different pairs of molecules' rates rightly, but its differences are about as far off as the measured ones are large. Against 19 etch rates of Si, Ge and their compounds, each taken as one site's barrier, it's 27 kJ/mol (30%) off, and orders only 16 of 21 clear pairs rightly, so it doesn't predict selectivities. Its 22 activation energies are 30 kJ/mol (51%) too low on average. No molecule tested an oxidation, fluoride's attack on Si, or any bond of Si or Ge but Si–O, and nothing tested HfO₂, ZrO₂, a low-k film or any III–V compound but AlN. For Si–O bonds, ωB97M-V's barriers are 13 kJ/mol (19%) too high on average for four methylsiloxanes with H₃O⁺ and OH⁻, but 30 (30%) too low against six etch rates of silica. Water's own path also runs in such a bath, so a barrier above water's doesn't mean that this etchant slows the step. In our own tests, three new searches in place of the one, with an earlier and less thorough way of following them up, moved 102 barriers by 4 kJ/mol (6%) on average, 13 of them by over 10, and by at most 26. Converging and vibrating the structures again in a triple-zeta basis on every atom moved 21 smaller cases' barriers by 1.2 kJ/mol (1.4%) on average, and by at most 4. The forces leave out the grid's response. Adding it, on a finer grid, moved 34 structures' free energies by 0.3 kJ/mol on average (0.4% of a typical barrier), and by at most 3.", "separate_reactants": {"about": "The zero of every level is the cluster alone at 1 mol/L, and the etchant together with its waters at 1 mol/L, each in the continuum.", "cluster": {"centre": "Si2", "centre's_charge": 1.97, "centre's_neighbours": [{"atoms": "Si2–O5", "group": "O(Si), which leaves", "length_ang": 1.618, "bond_order": 0.72, "charge": -1.03, "hydrogen_bonds_accepted": 0}, {"atoms": "Si2–O1", "group": "OH", "length_ang": 1.633, "bond_order": 0.75, "charge": -0.91, "hydrogen_bonds_accepted": 0, "angle_from_the_leaving_atom": 112}, {"atoms": "Si2–O3", "group": "OH", "length_ang": 1.638, "bond_order": 0.75, "charge": -0.92, "hydrogen_bonds_accepted": 0, "angle_from_the_leaving_atom": 105}, {"atoms": "Si2–O4", "group": "OH", "length_ang": 1.633, "bond_order": 0.75, "charge": -0.91, "hydrogen_bonds_accepted": 0, "angle_from_the_leaving_atom": 112}], "highest_filled_eV": -11.136, "lowest_empty_eV": 0.59}, "etchant_with_its_waters": {"molecules": "H₃PO₄ + 4 H₂O", "highest_filled_eV": -11.133}}, "mechanism": "associative: the centre takes a new group, and the bond breaks afterwards", "lowest_path_found": [{"point": "the reactants' complex", "molecules": "Si₂H₆O₄ + H₃PO₄ + 4 H₂O", "free_energy_at_25_C_kJ_per_mol": {"ωB97M-V": 13.6, "PBE0-D3(BJ)": 6.2, "r²SCAN-D4": 4.5, "LC-ωPBE-D3(BJ)": 12.9, "CCSD(T)": 18.2, "ωB97M-V in C-PCM": 9.3}, "energy_without_thermal_terms_by_ωB97M-V_kJ_per_mol": -46.4, "centre": "Si2", "centre's_charge": 1.95, "centre's_neighbours": [{"atoms": "Si2–O5", "group": "O(Si), which leaves", "length_ang": 1.617, "bond_order": 0.74, "charge": -1.02, "hydrogen_bonds_accepted": 0}, {"atoms": "Si2–O1", "group": "OH", "length_ang": 1.645, "bond_order": 0.72, "charge": -0.89, "hydrogen_bonds_accepted": 1, "angle_from_the_leaving_atom": 110}, {"atoms": "Si2–O3", "group": "OH", "length_ang": 1.62, "bond_order": 0.79, "charge": -0.93, "hydrogen_bonds_accepted": 0, "angle_from_the_leaving_atom": 108}, {"atoms": "Si2–O4", "group": "OH", "length_ang": 1.641, "bond_order": 0.72, "charge": -0.9, "hydrogen_bonds_accepted": 1, "angle_from_the_leaving_atom": 111}], "imaginary_modes_counted_as_real_per_cm": ["27i"]}, {"point": "saddle 1", "what": "Between the two ends of its descents, Si2–O7 forms.", "unstable_mode_per_cm": "110i", "that_mode_mostly_changes": ["Si2–O7"], "free_energy_at_25_C_kJ_per_mol": {"ωB97M-V": 61.9, "PBE0-D3(BJ)": 63.1, "r²SCAN-D4": 59.2, "LC-ωPBE-D3(BJ)": 64.4, "CCSD(T)": 69.7, "ωB97M-V in C-PCM": 63.8}, "energy_without_thermal_terms_by_ωB97M-V_kJ_per_mol": -11.5, "centre": "Si2", "centre's_charge": 1.89, "centre's_neighbours": [{"atoms": "Si2–O5", "group": "O(Si), which leaves", "length_ang": 1.683, "bond_order": 0.63, "charge": -1.01, "hydrogen_bonds_accepted": 1}, {"atoms": "Si2–O1", "group": "OH", "length_ang": 1.641, "bond_order": 0.76, "charge": -0.89, "hydrogen_bonds_accepted": 0, "angle_from_the_leaving_atom": 98}, {"atoms": "Si2–O3", "group": "OH", "length_ang": 1.651, "bond_order": 0.71, "charge": -0.88, "hydrogen_bonds_accepted": 1, "angle_from_the_leaving_atom": 101}, {"atoms": "Si2–O4", "group": "OH", "length_ang": 1.67, "bond_order": 0.68, "charge": -0.86, "hydrogen_bonds_accepted": 1, "angle_from_the_leaving_atom": 98}, {"atoms": "Si2–O7", "group": "OH₂", "length_ang": 2.232, "bond_order": 0.24, "charge": -0.73, "hydrogen_bonds_accepted": 0, "angle_from_the_leaving_atom": 178}]}, {"point": "intermediate 1", "what": "an adduct", "molecules": "Si₂H₈O₅ + H₃PO₄ + 3 H₂O", "free_energy_at_25_C_kJ_per_mol": {"ωB97M-V": 61.8, "PBE0-D3(BJ)": 61.7, "r²SCAN-D4": 57.2, "LC-ωPBE-D3(BJ)": 62.4, "CCSD(T)": 69.6, "ωB97M-V in C-PCM": 64.9}, "energy_without_thermal_terms_by_ωB97M-V_kJ_per_mol": -14.5, "centre": "Si2", "centre's_charge": 1.88, "centre's_neighbours": [{"atoms": "Si2–O5", "group": "O(Si), which leaves", "length_ang": 1.709, "bond_order": 0.59, "charge": -1.01, "hydrogen_bonds_accepted": 1}, {"atoms": "Si2–O1", "group": "OH", "length_ang": 1.651, "bond_order": 0.75, "charge": -0.89, "hydrogen_bonds_accepted": 0, "angle_from_the_leaving_atom": 95}, {"atoms": "Si2–O3", "group": "OH", "length_ang": 1.662, "bond_order": 0.7, "charge": -0.88, "hydrogen_bonds_accepted": 1, "angle_from_the_leaving_atom": 98}, {"atoms": "Si2–O4", "group": "OH", "length_ang": 1.681, "bond_order": 0.67, "charge": -0.86, "hydrogen_bonds_accepted": 1, "angle_from_the_leaving_atom": 95}, {"atoms": "Si2–O7", "group": "OH₂", "length_ang": 2.024, "bond_order": 0.33, "charge": -0.7, "hydrogen_bonds_accepted": 0, "angle_from_the_leaving_atom": 178}]}, {"point": "saddle 2", "what": "Between the two ends of its descents, H27 moves from O13 to O14.", "unstable_mode_per_cm": "531i", "that_mode_mostly_changes": ["O13–H27", "O14–H27"], "free_energy_at_25_C_kJ_per_mol": {"ωB97M-V": 75.5, "PBE0-D3(BJ)": 68.8, "r²SCAN-D4": 59.7, "LC-ωPBE-D3(BJ)": 71.2, "CCSD(T)": 86.5, "ωB97M-V in C-PCM": 77.3}, "energy_without_thermal_terms_by_ωB97M-V_kJ_per_mol": 3.6, "centre": "Si2", "centre's_charge": 1.87, "centre's_neighbours": [{"atoms": "Si2–O5", "group": "O(Si), which leaves", "length_ang": 1.744, "bond_order": 0.55, "charge": -1.01, "hydrogen_bonds_accepted": 1}, {"atoms": "Si2–O1", "group": "OH", "length_ang": 1.685, "bond_order": 0.68, "charge": -0.87, "hydrogen_bonds_accepted": 1, "angle_from_the_leaving_atom": 92}, {"atoms": "Si2–O3", "group": "OH", "length_ang": 1.698, "bond_order": 0.64, "charge": -0.85, "hydrogen_bonds_accepted": 1, "angle_from_the_leaving_atom": 90}, {"atoms": "Si2–O4", "group": "OH", "length_ang": 1.668, "bond_order": 0.71, "charge": -0.91, "hydrogen_bonds_accepted": 0, "angle_from_the_leaving_atom": 93}, {"atoms": "Si2–O13", "group": "OH", "length_ang": 1.847, "bond_order": 0.47, "charge": -0.8, "hydrogen_bonds_accepted": 1, "angle_from_the_leaving_atom": 175}], "other_changing_bonds": [{"atoms": "O13–H27", "length_ang": 1.262, "bond_order": 0.38}, {"atoms": "O14–H27", "length_ang": 1.168, "bond_order": 0.46}]}, {"point": "intermediate 2", "what": "an adduct", "molecules": "Si₂H₇O₅⁻ + H₃PO₄ + H₃O⁺ + 2 H₂O", "free_energy_at_25_C_kJ_per_mol": {"ωB97M-V": 75.0, "PBE0-D3(BJ)": 67.9, "r²SCAN-D4": 61.3, "LC-ωPBE-D3(BJ)": 70.1, "CCSD(T)": 84.9, "ωB97M-V in C-PCM": 76.7}, "energy_without_thermal_terms_by_ωB97M-V_kJ_per_mol": 0.7, "centre": "Si2", "centre's_charge": 1.86, "centre's_neighbours": [{"atoms": "Si2–O5", "group": "O(Si), which leaves", "length_ang": 1.789, "bond_order": 0.5, "charge": -0.99, "hydrogen_bonds_accepted": 1}, {"atoms": "Si2–O1", "group": "OH", "length_ang": 1.708, "bond_order": 0.63, "charge": -0.86, "hydrogen_bonds_accepted": 1, "angle_from_the_leaving_atom": 89}, {"atoms": "Si2–O3", "group": "OH", "length_ang": 1.76, "bond_order": 0.58, "charge": -0.9, "hydrogen_bonds_accepted": 1, "angle_from_the_leaving_atom": 175}, {"atoms": "Si2–O4", "group": "OH", "length_ang": 1.702, "bond_order": 0.64, "charge": -0.85, "hydrogen_bonds_accepted": 1, "angle_from_the_leaving_atom": 88}, {"atoms": "Si2–O13", "group": "OH", "length_ang": 1.673, "bond_order": 0.71, "charge": -0.9, "hydrogen_bonds_accepted": 0, "angle_from_the_leaving_atom": 89}]}, {"point": "saddle 3", "what": "Between the two ends of its descents, H24 moves from O8 to O5.", "unstable_mode_per_cm": "271i", "that_mode_mostly_changes": ["O8–H24", "O5–H24"], "free_energy_at_25_C_kJ_per_mol": {"ωB97M-V": 77.0, "PBE0-D3(BJ)": 68.9, "r²SCAN-D4": 62.1, "LC-ωPBE-D3(BJ)": 70.7, "CCSD(T)": 88.3, "ωB97M-V in C-PCM": 82.4}, "energy_without_thermal_terms_by_ωB97M-V_kJ_per_mol": 8.9, "centre": "Si2", "centre's_charge": 1.87, "centre's_neighbours": [{"atoms": "Si2–O5", "group": "OH(Si), which leaves", "length_ang": 1.889, "bond_order": 0.41, "charge": -0.89, "hydrogen_bonds_accepted": 0}, {"atoms": "Si2–O1", "group": "OH", "length_ang": 1.691, "bond_order": 0.66, "charge": -0.86, "hydrogen_bonds_accepted": 1, "angle_from_the_leaving_atom": 87}, {"atoms": "Si2–O3", "group": "OH", "length_ang": 1.732, "bond_order": 0.61, "charge": -0.9, "hydrogen_bonds_accepted": 1, "angle_from_the_leaving_atom": 176}, {"atoms": "Si2–O4", "group": "OH", "length_ang": 1.687, "bond_order": 0.66, "charge": -0.86, "hydrogen_bonds_accepted": 1, "angle_from_the_leaving_atom": 85}, {"atoms": "Si2–O13", "group": "OH", "length_ang": 1.663, "bond_order": 0.72, "charge": -0.9, "hydrogen_bonds_accepted": 0, "angle_from_the_leaving_atom": 86}], "other_changing_bonds": [{"atoms": "O5–H24", "length_ang": 1.142, "bond_order": 0.47}, {"atoms": "O8–H24", "length_ang": 1.272, "bond_order": 0.35}]}, {"point": "intermediate 3", "what": "an adduct", "molecules": "Si₂H₈O₅ + H₃PO₄ + 3 H₂O", "free_energy_at_25_C_kJ_per_mol": {"ωB97M-V": 69.1, "PBE0-D3(BJ)": 67.3, "r²SCAN-D4": 62.7, "LC-ωPBE-D3(BJ)": 67.2, "CCSD(T)": 77.7, "ωB97M-V in C-PCM": 65.1}, "energy_without_thermal_terms_by_ωB97M-V_kJ_per_mol": 1.3, "centre": "Si2", "centre's_charge": 1.88, "centre's_neighbours": [{"atoms": "Si2–O5", "group": "OH(Si), which leaves", "length_ang": 1.986, "bond_order": 0.34, "charge": -0.85, "hydrogen_bonds_accepted": 0}, {"atoms": "Si2–O1", "group": "OH", "length_ang": 1.67, "bond_order": 0.7, "charge": -0.88, "hydrogen_bonds_accepted": 1, "angle_from_the_leaving_atom": 86}, {"atoms": "Si2–O3", "group": "OH", "length_ang": 1.713, "bond_order": 0.63, "charge": -0.9, "hydrogen_bonds_accepted": 1, "angle_from_the_leaving_atom": 176}, {"atoms": "Si2–O4", "group": "OH", "length_ang": 1.681, "bond_order": 0.67, "charge": -0.86, "hydrogen_bonds_accepted": 1, "angle_from_the_leaving_atom": 84}, {"atoms": "Si2–O13", "group": "OH", "length_ang": 1.659, "bond_order": 0.72, "charge": -0.9, "hydrogen_bonds_accepted": 0, "angle_from_the_leaving_atom": 83}], "imaginary_modes_counted_as_real_per_cm": ["40i"]}, {"point": "saddle 4", "what": "Between the two ends of its descents, Si2–O5 breaks.", "unstable_mode_per_cm": "150i", "that_mode_mostly_changes": ["Si2–O5"], "free_energy_at_25_C_kJ_per_mol": {"ωB97M-V": 82.8, "PBE0-D3(BJ)": 79.6, "r²SCAN-D4": 73.4, "LC-ωPBE-D3(BJ)": 83.2, "CCSD(T)": 94.7, "ωB97M-V in C-PCM": 85.5}, "energy_without_thermal_terms_by_ωB97M-V_kJ_per_mol": 7.5, "centre": "Si2", "centre's_charge": 1.9, "centre's_neighbours": [{"atoms": "Si2–O5", "group": "OH(Si), which leaves", "length_ang": 2.246, "bond_order": 0.21, "charge": -0.86, "hydrogen_bonds_accepted": 0}, {"atoms": "Si2–O1", "group": "OH", "length_ang": 1.69, "bond_order": 0.66, "charge": -0.9, "hydrogen_bonds_accepted": 1, "angle_from_the_leaving_atom": 175}, {"atoms": "Si2–O3", "group": "OH", "length_ang": 1.647, "bond_order": 0.73, "charge": -0.88, "hydrogen_bonds_accepted": 1, "angle_from_the_leaving_atom": 83}, {"atoms": "Si2–O4", "group": "OH", "length_ang": 1.668, "bond_order": 0.68, "charge": -0.86, "hydrogen_bonds_accepted": 1, "angle_from_the_leaving_atom": 80}, {"atoms": "Si2–O13", "group": "OH", "length_ang": 1.646, "bond_order": 0.74, "charge": -0.89, "hydrogen_bonds_accepted": 0, "angle_from_the_leaving_atom": 79}]}, {"point": "the products' complex", "molecules": "SiH₄O₄ + H₃PO₄ + SiH₄O + 3 H₂O", "free_energy_at_25_C_kJ_per_mol": {"ωB97M-V": 24.0, "PBE0-D3(BJ)": 13.7, "r²SCAN-D4": 14.0, "LC-ωPBE-D3(BJ)": 19.9, "CCSD(T)": 31.0, "ωB97M-V in C-PCM": 22.7}, "energy_without_thermal_terms_by_ωB97M-V_kJ_per_mol": -34.0, "centre": "Si2", "centre's_charge": 1.96, "centre's_neighbours": [{"atoms": "Si2–O5", "group": "OH(Si), which leaves", "length_ang": 3.608, "bond_order": 0, "charge": -0.9, "hydrogen_bonds_accepted": 1}, {"atoms": "Si2–O1", "group": "OH", "length_ang": 1.629, "bond_order": 0.75, "charge": -0.91, "hydrogen_bonds_accepted": 1}, {"atoms": "Si2–O3", "group": "OH", "length_ang": 1.632, "bond_order": 0.76, "charge": -0.91, "hydrogen_bonds_accepted": 0}, {"atoms": "Si2–O4", "group": "OH", "length_ang": 1.655, "bond_order": 0.69, "charge": -0.87, "hydrogen_bonds_accepted": 1}, {"atoms": "Si2–O13", "group": "OH", "length_ang": 1.625, "bond_order": 0.78, "charge": -0.93, "hydrogen_bonds_accepted": 0}], "imaginary_modes_counted_as_real_per_cm": ["24i"]}], "barrier": {"at_25_C_kJ_per_mol": {"ωB97M-V": 82.8, "PBE0-D3(BJ)": 79.6, "r²SCAN-D4": 73.4, "LC-ωPBE-D3(BJ)": 83.2, "CCSD(T)": 94.7, "ωB97M-V in C-PCM": 85.5}, "range_over_the_methods_kJ_per_mol": 21.3, "that_range_as_percent_of_ωB97M-V's_barrier": 26, "by_ωB97M-V_it_runs": "from the separate reactants to saddle 4", "its_parts_by_ωB97M-V_kJ_per_mol": {"energy_in_a_vacuum": -44.5, "the_continuum": 52.0, "zero_point_energy": 12.8, "thermal_enthalpy": -6.1, "minus_T_times_entropy": 68.5}, "the_same_rise_by_the_structures'_B3LYP-D4_kJ_per_mol": 79.5}, "rates": [{"celsius": 25, "barrier_by_ωB97M-V_kJ_per_mol": 82.8, "log10_of_the_rate_per_second_with_1_mol_per_L_of_etchant": {"ωB97M-V": -1.7, "PBE0-D3(BJ)": -1.2, "r²SCAN-D4": -0.1, "LC-ωPBE-D3(BJ)": -1.8, "CCSD(T)": -3.8, "ωB97M-V in C-PCM": -2.2}, "log10_of_the_dilute_rate_constant_from_the_separate_reactants_by_ωB97M-V_L_per_mol_s": -1.7}, {"celsius": 80, "barrier_by_ωB97M-V_kJ_per_mol": 95.3, "log10_of_the_rate_per_second_with_1_mol_per_L_of_etchant": {"ωB97M-V": -1.2, "PBE0-D3(BJ)": -0.8, "r²SCAN-D4": 0.2, "LC-ωPBE-D3(BJ)": -1.3, "CCSD(T)": -3.0, "ωB97M-V in C-PCM": -1.6}}, {"celsius": 160, "barrier_by_ωB97M-V_kJ_per_mol": 113.6, "log10_of_the_rate_per_second_with_1_mol_per_L_of_etchant": {"ωB97M-V": -0.7, "PBE0-D3(BJ)": -0.4, "r²SCAN-D4": 0.4, "LC-ωPBE-D3(BJ)": -0.8, "CCSD(T)": -2.2, "ωB97M-V in C-PCM": -1.1}}], "another_path": {"mechanism": "associative: the centre takes a new group, and the bond breaks afterwards", "points": ["the reactants' complex", {"point": "saddle 5", "what": "Between the two ends of its descents, Si2–O13 forms and H27 moves from O13 to O14.", "unstable_mode_per_cm": "505i", "that_mode_mostly_changes": ["O13–H27", "O14–H27"], "free_energy_at_25_C_kJ_per_mol": {"ωB97M-V": 83.6, "PBE0-D3(BJ)": 75.0, "r²SCAN-D4": 65.7, "LC-ωPBE-D3(BJ)": 80.0, "CCSD(T)": 95.3, "ωB97M-V in C-PCM": 84.4}, "energy_without_thermal_terms_by_ωB97M-V_kJ_per_mol": 9.7, "centre": "Si2", "centre's_charge": 1.87, "centre's_neighbours": [{"atoms": "Si2–O5", "group": "O(Si), which leaves", "length_ang": 1.658, "bond_order": 0.68, "charge": -1.02, "hydrogen_bonds_accepted": 0}, {"atoms": "Si2–O1", "group": "OH", "length_ang": 1.689, "bond_order": 0.68, "charge": -0.88, "hydrogen_bonds_accepted": 1, "angle_from_the_leaving_atom": 116}, {"atoms": "Si2–O3", "group": "OH", "length_ang": 1.702, "bond_order": 0.64, "charge": -0.85, "hydrogen_bonds_accepted": 1, "angle_from_the_leaving_atom": 114}, {"atoms": "Si2–O4", "group": "OH", "length_ang": 1.741, "bond_order": 0.59, "charge": -0.89, "hydrogen_bonds_accepted": 1, "angle_from_the_leaving_atom": 97}, {"atoms": "Si2–O13", "group": "OH", "length_ang": 1.851, "bond_order": 0.46, "charge": -0.8, "hydrogen_bonds_accepted": 1, "angle_from_the_leaving_atom": 93}], "other_changing_bonds": [{"atoms": "O13–H27", "length_ang": 1.271, "bond_order": 0.37}, {"atoms": "O14–H27", "length_ang": 1.162, "bond_order": 0.47}]}, "intermediate 2", "saddle 3", "intermediate 3", "saddle 4", "the products' complex"], "barrier_at_25_C_kJ_per_mol": {"ωB97M-V": 83.6, "PBE0-D3(BJ)": 79.6, "r²SCAN-D4": 73.4, "LC-ωPBE-D3(BJ)": 83.2, "CCSD(T)": 95.3, "ωB97M-V in C-PCM": 85.5}}, "net_reaction": {"about": "That bond's reaction with the neutral reagent, between separate molecules in the continuum with no explicit water, each at 1 mol/L but for water, which is pure. Against eight measured equilibria, ωB97M-V's net reactions are 28 kJ/mol (109%) too favourable for the four in which HF replaces a borate's OH, and 6 (47%) off on average for the rest.", "smiles": "O + O[Si](O)(O)O[SiH3] >> O[SiH3] + O[Si](O)(O)O", "free_energy_at_25_C_kJ_per_mol": {"ωB97M-V": 4.7, "PBE0-D3(BJ)": 5.0, "r²SCAN-D4": 3.9, "LC-ωPBE-D3(BJ)": 6.6, "CCSD(T)": 7.1, "ωB97M-V in C-PCM": 5.4}, "energy_without_thermal_terms_by_ωB97M-V_kJ_per_mol": 17.2}, "other_saddles_or_held_points": {"about": "These are the structures' own B3LYP-D4 energies, with no thermal terms, above the reactants' complex. None is on the paths above.", "list": [{"between": ["the products' complex", "intermediate 2"], "is_a_saddle": true, "energy_kJ_per_mol": 77.8, "changing_bonds_ang": ["Si–O 1.88", "O–H 1.22", "O–H 1.18"]}, {"between": ["the reactants' complex", "intermediate 3"], "is_a_saddle": true, "energy_kJ_per_mol": 80.7, "changing_bonds_ang": ["O–H 1.05", "O–H 1.23", "O–H 1.19", "O–H 1.46"]}, {"between": ["the products' complex", "intermediate 1"], "is_a_saddle": true, "energy_kJ_per_mol": 84.3, "changing_bonds_ang": ["Si–O 1.90", "O–H 1.17", "O–H 1.39", "O–H 1.42", "O–H 1.07", "O–H 1.08", "O–H 1.26"]}]}, "starts_in_the_search": 9301, "series": ["Si–OSiH₃, with OH or F on the centre, in which what changes is the number of F groups on the centre", "Si–OSiH₃, with OH or OSiH₃ on the centre, in which what changes is the number of OSiH₃ groups on the centre", "Si(OH)₂–OSiH₃, with OH or O⁻ on the centre, in which what changes is the number of O⁻ groups on the centre", "Si(OH)₃ bound to another Si through O, in which what changes is the group that leaves", "Si–OSiH₃, with OH or CH₃ on the centre, in which what changes is the number of CH₃ groups on the centre", "Si–OSiH₃, with OH or H on the centre, in which what changes is the number of H groups on the centre", "Si–OSiH₃, with OH or NH₂ on the centre, in which what changes is the number of NH₂ groups on the centre", "Si(OH)₃ bound to SiH₃ through a bridge, in which what changes is the bridge", "Si(OH)₃–OSiH₃ with each etchant"], "structures_ang": {"the separate cluster": ["O -1.291 1.929 0.038", "Si -0.788 0.436 0.470", "O 0.247 0.451 1.739", "O -2.203 -0.311 0.795", "O 0.019 -0.307 -0.720", "Si 1.414 -0.958 -1.309", "H -0.630 2.605 -0.171", "H -0.037 0.858 2.571", "H -2.192 -1.245 1.052", "H 2.207 0.100 -1.977", "H 2.203 -1.549 -0.201", "H 1.050 -2.008 -2.287"], "the reactants' complex": ["O -1.518 -1.643 -0.892", "Si 0.099 -1.849 -1.121", "O 0.684 -2.671 0.147", "O 0.776 -0.361 -1.262", "O 0.358 -2.723 -2.456", "Si 1.128 -2.951 -3.895", "O -2.154 -0.896 1.759", "O -0.351 1.819 -0.340", "P -0.240 1.997 1.222", "O -1.625 1.610 1.842", "O -0.104 3.531 1.467", "O 0.915 1.253 1.808", "O 2.881 0.342 0.123", "O 0.482 -1.359 2.480", "O -1.968 5.104 0.614", "H -2.044 -1.189 -1.567", "H 0.660 -2.235 1.041", "H 1.669 -0.191 -0.828", "H 0.107 -3.190 -4.941", "H 2.015 -4.132 -3.781", "H 1.928 -1.751 -4.234", "H -2.069 -1.173 0.820", "H -1.323 -1.219 2.174", "H 0.033 0.966 -0.717", "H -1.875 0.610 1.789", "H -0.853 4.130 1.122", "H 3.363 -0.382 0.551", "H 2.280 0.703 0.820", "H 0.719 -0.410 2.329", "H 0.939 -1.638 3.288", "H -2.082 5.032 -0.348", "H -2.834 4.865 0.984"], "saddle 1": ["O -1.366 -2.348 -1.281", "Si -0.750 -1.106 -0.403", "O 0.543 -0.255 -0.977", "O -0.817 -1.155 1.264", "O -1.996 -0.005 -0.664", "Si -3.317 0.081 -1.652", "O 0.856 -2.602 0.003", "O 0.884 2.183 2.098", "P 1.947 1.028 2.117", "O 2.361 0.732 0.619", "O 1.250 -0.275 2.671", "O 3.118 1.386 2.940", "O 3.442 -1.833 -0.009", "O -1.069 2.392 0.379", "O 0.146 2.109 -2.124", "H -0.810 -3.138 -1.345", "H 0.332 0.576 -1.495", "H -1.598 -0.712 1.634", "H -4.315 -0.953 -1.285", "H -2.924 -0.096 -3.071", "H -3.907 1.427 -1.465", "H 0.728 -3.062 0.847", "H 1.808 -2.307 0.002", "H 0.129 2.179 1.421", "H 1.647 0.355 0.009", "H 0.462 -0.623 2.157", "H 3.363 -0.910 0.301", "H 3.959 -2.286 0.675", "H -1.545 1.568 0.124", "H -1.745 3.007 0.703", "H -0.498 2.157 -2.847", "H -0.315 2.487 -1.345"], "intermediate 1": ["O -1.391 -2.346 -1.278", "Si -0.673 -1.157 -0.385", "O 0.580 -0.249 -0.994", "O -0.791 -1.148 1.291", "O -1.926 -0.023 -0.636", "Si -3.236 0.040 -1.634", "O 0.791 -2.510 -0.033", "O 0.897 2.211 2.084", "P 1.964 1.060 2.108", "O 2.378 0.758 0.611", "O 1.271 -0.242 2.670", "O 3.135 1.425 2.926", "O 3.338 -1.854 0.013", "O -1.078 2.360 0.401", "O 0.122 2.140 -2.116", "H -0.887 -3.163 -1.399", "H 0.329 0.577 -1.492", "H -1.568 -0.665 1.616", "H -4.241 -0.987 -1.268", "H -2.842 -0.146 -3.052", "H -3.836 1.386 -1.470", "H 0.644 -3.074 0.744", "H 1.762 -2.236 -0.007", "H 0.128 2.190 1.422", "H 1.665 0.384 -0.005", "H 0.477 -0.597 2.166", "H 3.324 -0.926 0.318", "H 3.821 -2.341 0.700", "H -1.507 1.513 0.126", "H -1.789 2.929 0.735", "H -0.525 2.196 -2.836", "H -0.340 2.498 -1.328"], "saddle 2": ["O 0.462 -0.991 1.357", "Si 0.896 0.627 1.171", "O 0.157 1.638 0.024", "O 1.999 1.305 2.222", "O 2.134 0.215 0.014", "Si 3.594 0.898 -0.302", "O -1.916 -2.183 1.950", "O -0.681 0.909 -2.280", "P -1.840 -0.128 -2.074", "O -2.392 -0.388 -3.539", "O -1.210 -1.493 -1.673", "O -2.901 0.320 -1.131", "O -0.522 1.056 2.274", "O -2.692 0.291 1.500", "O 1.320 -1.672 -1.784", "H 1.065 -1.608 0.917", "H -0.576 2.173 0.364", "H 1.634 1.766 2.991", "H 4.041 0.387 -1.623", "H 4.611 0.525 0.713", "H 3.507 2.380 -0.368", "H -2.132 -2.812 1.244", "H -1.010 -1.847 1.734", "H -0.276 1.230 -1.400", "H -2.957 0.321 -3.894", "H -0.180 -1.575 -1.757", "H -1.660 0.703 1.858", "H -0.455 0.700 3.174", "H -2.753 0.367 0.499", "H -2.591 -0.694 1.673", "H 1.663 -1.462 -2.666", "H 1.663 -0.958 -1.186"], "intermediate 2": ["O -0.440 -0.550 -2.065", "Si 1.070 -0.724 -1.286", "O 1.829 0.276 -2.520", "O 1.539 0.428 -0.125", "O 0.253 -1.614 0.033", "Si 0.797 -2.871 0.951", "O -1.344 1.885 -2.003", "O -1.778 -0.359 0.962", "P -1.457 1.094 1.465", "O -2.235 1.300 2.802", "O -1.861 2.148 0.485", "O 0.065 1.122 1.846", "O 2.012 -2.074 -1.587", "O -1.823 -0.519 4.601", "O 0.956 2.837 -2.558", "H -1.133 -1.121 -1.700", "H 1.708 -0.047 -3.424", "H 2.038 1.178 -0.482", "H 0.738 -4.160 0.220", "H -0.104 -2.958 2.129", "H 2.183 -2.647 1.430", "H -0.481 2.401 -2.234", "H -1.065 0.908 -2.083", "H -0.983 -0.895 0.598", "H -2.068 0.594 3.516", "H -1.555 2.030 -1.005", "H -1.693 -1.377 4.163", "H 2.711 -1.941 -2.244", "H 0.699 0.855 1.086", "H -0.996 -0.362 5.084", "H 1.375 1.933 -2.615", "H 1.046 3.230 -3.440"], "saddle 3": ["O -0.270 -0.516 -2.118", "Si 1.166 -0.749 -1.256", "O 2.101 0.126 -2.423", "O 1.589 0.358 -0.055", "O 0.127 -1.578 0.086", "Si 0.587 -2.810 1.124", "O -1.049 2.001 -2.097", "O -1.759 -0.211 0.718", "P -1.503 1.191 1.269", "O -2.383 1.437 2.552", "O -1.778 2.308 0.296", "O -0.013 1.244 1.819", "O 1.955 -2.208 -1.369", "O -2.184 -0.589 4.223", "O 1.349 2.760 -2.601", "H -1.028 -1.045 -1.825", "H 2.046 -0.206 -3.331", "H 2.176 1.066 -0.359", "H 0.483 -4.124 0.454", "H -0.372 -2.745 2.254", "H 1.962 -2.584 1.619", "H -0.136 2.444 -2.256", "H -0.842 1.014 -2.166", "H -0.774 -0.953 0.404", "H -2.343 0.678 3.216", "H -1.344 2.163 -1.105", "H -3.036 -1.015 4.409", "H 2.744 -2.207 -1.931", "H 0.660 0.913 1.147", "H -1.662 -1.272 3.768", "H 1.733 1.845 -2.560", "H 1.797 3.264 -1.904"], "intermediate 3": ["O -0.399 -0.634 -2.167", "Si 1.104 -0.703 -1.442", "O 1.894 0.226 -2.644", "O 1.480 0.402 -0.232", "O 0.202 -1.682 0.033", "Si 0.844 -2.944 0.950", "O -1.400 1.974 -1.910", "O -1.756 -0.358 0.924", "P -1.518 1.021 1.465", "O -2.241 1.330 2.809", "O -2.042 2.154 0.534", "O 0.016 1.247 1.755", "O 1.981 -2.107 -1.548", "O -1.889 -0.390 4.705", "O 1.109 2.887 -2.559", "H -1.081 -1.222 -1.811", "H 1.793 -0.091 -3.554", "H 1.994 1.163 -0.543", "H 0.808 -4.200 0.177", "H -0.044 -3.047 2.131", "H 2.219 -2.613 1.374", "H -0.558 2.446 -2.130", "H -1.171 1.029 -2.062", "H -0.609 -1.179 0.425", "H -2.090 0.649 3.553", "H -1.761 2.089 -0.469", "H -1.885 -1.292 4.344", "H 2.750 -2.070 -2.136", "H 0.620 0.907 1.020", "H -1.018 -0.288 5.124", "H 1.457 1.973 -2.693", "H 1.190 3.322 -3.421"], "saddle 4": ["O 1.650 0.247 -2.486", "Si 1.151 -0.602 -1.113", "O -0.462 -0.699 -1.436", "O 1.635 0.563 -0.022", "O 0.560 -1.588 0.816", "Si 1.487 -2.707 1.632", "O 0.430 2.774 -2.520", "O -1.368 -0.257 1.981", "P -1.295 1.251 1.960", "O 0.232 1.698 1.930", "O -1.809 1.868 3.341", "O -2.093 1.957 0.894", "O 2.012 -2.002 -1.188", "O -1.667 1.618 -1.550", "O -2.416 -1.809 0.014", "H 1.466 -0.158 -3.346", "H -1.103 -1.228 -0.884", "H 2.089 1.313 -0.439", "H 0.931 -2.813 3.003", "H 2.896 -2.260 1.704", "H 1.405 -4.023 0.962", "H 0.972 1.951 -2.574", "H 0.910 3.360 -1.914", "H -0.152 -1.093 1.325", "H 0.773 1.246 1.220", "H -1.441 1.442 4.134", "H -1.273 0.686 -1.582", "H 2.705 -2.036 -1.864", "H -1.833 1.803 -0.529", "H -0.904 2.209 -1.886", "H -3.250 -1.497 -0.367", "H -2.239 -1.216 0.783"], "the products' complex": ["O -0.119 0.057 -2.807", "Si 1.315 -0.518 -2.289", "O 2.423 -0.477 -3.486", "O 1.839 0.554 -1.143", "O 0.262 -2.010 0.824", "Si 1.312 -2.073 2.107", "O -0.931 2.632 -2.374", "O -1.463 -0.017 0.692", "P -1.101 1.416 0.939", "O -1.495 1.933 2.356", "O -1.834 2.422 0.001", "O 0.452 1.654 0.829", "O 1.199 -2.025 -1.691", "O -2.327 -0.865 -1.740", "O -0.878 0.436 4.370", "H -0.966 -0.359 -2.455", "H 2.313 -1.049 -4.260", "H 2.740 0.460 -0.797", "H 2.175 -3.253 1.876", "H 0.568 -2.227 3.383", "H 2.142 -0.845 2.182", "H -0.176 3.240 -2.400", "H -0.563 1.742 -2.603", "H -0.403 -1.263 0.800", "H -1.247 1.324 3.135", "H -1.465 2.511 -0.960", "H -2.110 -0.596 -0.814", "H 0.830 -2.111 -0.772", "H 0.931 1.211 0.068", "H -2.392 -1.832 -1.717", "H -1.113 -0.496 4.227", "H 0.082 0.428 4.520"], "saddle 5": ["O 0.793 -1.351 1.051", "Si 1.199 0.269 0.802", "O 0.452 1.419 -0.207", "O 2.245 -0.210 -0.505", "O 2.385 0.891 1.779", "Si 2.536 1.935 3.038", "O -1.757 -2.305 0.641", "O -0.602 1.081 -2.511", "P -1.888 0.206 -2.322", "O -2.604 0.237 -3.734", "O -1.417 -1.260 -2.044", "O -2.847 0.701 -1.302", "O -0.144 0.677 2.009", "O -2.400 0.170 1.259", "O 1.044 -1.718 -2.364", "H 1.358 -1.964 0.558", "H -0.183 2.004 0.234", "H 2.720 0.518 -0.929", "H 1.923 1.378 4.270", "H 1.896 3.237 2.728", "H 3.984 2.147 3.274", "H -0.822 -2.066 0.850", "H -1.807 -2.145 -0.322", "H -0.095 1.228 -1.635", "H -2.095 -0.135 -4.476", "H -0.403 -1.469 -2.191", "H -1.331 0.464 1.610", "H -0.077 0.192 2.847", "H -2.557 0.501 0.325", "H -2.315 -0.826 1.125", "H 1.538 -1.168 -1.689", "H 1.270 -2.640 -2.168"]}, "run_times": ["search by a learned potential (OrbMol-v2) plus a model of solvation (32 atoms): 991 s on 32 vCPUs (AMD EPYC).", "convergence of saddles, with the descents to their ends, by B3LYP-D4 in C-PCM water, in PySCF, 8 runs (32 atoms): 536 to 1,633 s each on 16 vCPUs (AMD EPYC, Intel Xeon).", "relaxation of the lowest candidates by B3LYP-D4 in C-PCM water, in PySCF, 9 runs (32 atoms): 53 to 860 s each on 16 vCPUs (AMD EPYC, Intel Xeon).", "vibrations by B3LYP-D4 in C-PCM water, in PySCF, 11 runs (32 atoms): 982 to 1,791 s each on 32 vCPUs (AMD EPYC, Intel Xeon).", "def2-TZVPD single points in PySCF, in four functionals in SMD water, and in ωB97M-V also in C-PCM and a vacuum, 14 runs (32 atoms): 1,040 to 1,429 s each on 8 vCPUs (AMD EPYC, Intel Xeon).", "search by a learned potential (OrbMol-v2) plus a model of solvation, 3 runs (12 to 20 atoms): 74 to 636 s each on 16 vCPUs (AMD EPYC, Intel Xeon).", "relaxation of the lowest candidates by B3LYP-D4 in C-PCM water, in PySCF, 4 runs (3 to 12 atoms): 17 to 195 s each on 4 vCPUs (AMD EPYC).", "vibrations by B3LYP-D4 in C-PCM water, in PySCF, 4 runs (3 to 12 atoms): 7 to 177 s each on 4 vCPUs (AMD EPYC).", "relaxation of the lowest candidates by B3LYP-D4 in C-PCM water, in PySCF, 2 runs (20 atoms): 146 to 182 s each on 8 vCPUs (AMD EPYC).", "vibrations by B3LYP-D4 in C-PCM water, in PySCF, 2 runs (20 atoms): 343 to 352 s each on 16 vCPUs (AMD EPYC, Intel Xeon).", "def2-TZVPD single points in PySCF, in four functionals in SMD water, and in ωB97M-V also in C-PCM and a vacuum, 6 runs (3 to 20 atoms): 18 to 464 s each on 4 vCPUs (AMD EPYC, Intel Xeon).", "search by a learned potential (OrbMol-v2) plus a model of solvation, 3 runs (3 to 9 atoms): 10 to 208 s each on 4 vCPUs (AMD EPYC)."]}